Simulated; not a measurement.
{"formula": "Rb2GdScS4", "space_group": "P-3m1", "property": "altermagnetism and spin splitting", "method": {"name": "r²SCAN+rVV10", "program": "dft", "known_error": "Its classing of a given order agreed with a second analysis for all 137 antiferromagnets in our tests, so it is as sure as the calculated order and structure."}, "notes": ["These values belong to the calculated collinear order, which may well not be the real one, and another order would have others.", "The remaining notes are on the crystal's structure and ground state.", "The gap in r²SCAN+rVV10 is typically 20 to 30% too narrow, by our tests.", "r²SCAN+rVV10 can choose the wrong magnetic order, or give one to a crystal that really has none."], "structure": {"cell": {"a": 3.959, "c": 15.172}, "sites": [["Rb", "2d", "1/3", "2/3", 0.2561], ["Gd", "1a", 0, 0, 0], ["Sc", "1b", 0, 0, 0.5], ["S", "2d", "1/3", "2/3", 0.5889], ["S", "2d", "1/3", "2/3", 0.8984]], "relaxed_in": "r²SCAN+rVV10", "starting_structure": "a calculated one from the Open Quantum Materials Database"}, "values": {"is_altermagnet": false, "largest_spin_moment_within_a_sphere_μB": 6.96}, "ground_state": {"method": "r²SCAN+rVV10", "program": "dft", "energy_above_hull_meV_per_atom": 18, "magnetic_order": "antiferromagnetic"}, "notes_on_the_results": {"notes": ["In the calculated order, spins are opposed in 2/3 of the Gd–Gd pairs at 3.96 Å. The real crystal's pattern can be another.", "It isn't an altermagnet, since a translation takes one spin's atoms to the other's, which makes the two spins' bands the same at every k-point. None of the orders that were searched is one."]}}